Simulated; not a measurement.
{"formula": "Mg2SiO4", "space_group": "Cmc2_1", "property": "orbital make-up of the electronic states", "method": {"name": "r²SCAN, with Löwdin's projections of the states", "program": "our DFT code", "known_error": "In our tests on 61 crystals, our DFT code and VASP agreed within 0.05 eV on a centre and 1 point on a share nine times in ten, but another choice of orbitals often changes a share by 10 to 60% of itself, and typically moves a centre by 0.1 eV, or by 0.3 for an early metal's d and 0.7 for a metal's p."}, "notes": ["Our DFT code projects the states on free atoms' orbitals, made orthogonal by Löwdin's method, and our own script averages over energy, so counts and shares are approximate.", "A shell's centre is the mean energy of the middle 80% of its filled states, over all its element's atoms, and its marks are the means around their 10% and 90% points. Its count includes its share of the bonds, so a formally empty shell has one too.", "What a shell has below the lowest energy that is counted, as in the 2s bands of N, O and F, is left out, so its count can be short.", "Energies are from the valence-band top, and states are counted down to −12 eV. A shell may have gaps between its marks, so its centre is a mean and needn't be a level. Weight in a distant band can pull a mark far out, and the centre too.", "The shares of the highest filled and the lowest empty state are means over any states that are degenerate with them. Those within 0.3 eV can differ, since a flatter band nearby can outweigh that state.", "The remaining notes are on the crystal's structure and ground state.", "The gap in r²SCAN is typically 20 to 30% too narrow, by our tests."], "caution": "Some of these results are doubtful; see the notes after them.", "structure": {"cell": {"a": 2.765, "b": 9.376, "c": 9.366}, "sites": [["Mg", "4a", 0, 0.1091, 0], ["Mg", "4a", 0, 0.3613, 0.169], ["Si", "4a", 0, 0.373, 0.8143], ["O", "4a", 0, 0.0061, 0.253], ["O", "4a", 0, 0.2477, 0.361], ["O", "4a", 0, 0.2946, 0.642], ["O", "4a", 0, 0.4548, 0.9776]], "relaxed_in": "r²SCAN", "starting_structure": "a calculated one from the Materials Project"}, "values": {"filled_shells": {"Si 3p": {"electrons_per_atom": 0.9, "centre_eV": -4.95, "lower_mark_eV": -6.4, "upper_mark_eV": -3.1}, "O 2p": {"electrons_per_atom": 5.3, "centre_eV": -2.75, "lower_mark_eV": -6.0, "upper_mark_eV": -0.5}}, "shares_within_0.3_eV_of_the_valence_band_top_percent": {"O 2p": 98, "the rest": 2}, "shares_within_0.3_eV_of_the_conduction_band_bottom_percent": {"O 2p": 4, "the rest": 96}, "shares_of_the_highest_filled_state_percent": {"O 2p": 99, "the rest": 1}, "shares_of_the_lowest_empty_state_percent": {"O 2p": 1, "the rest": 99}}, "ground_state": {"method": "r²SCAN", "program": "our DFT code", "energy_above_hull_meV_per_atom": 208, "magnetic_order": "none"}, "notes_on_the_results": {"notes": ["The rest of the states lies in shells that aren't named, such as most elements' outer s, or in no orbital, as between the atoms. At the conduction-band bottom it is so large that the named shells are a poor description. Most metals' empty p shells aren't projected on, so their neighbours' counts and shares take in part of that weight.", "The remaining notes are on the crystal's structure and ground state.", "The crystal lies 208 meV per atom above another structure of this formula, a measured one (COD 9014297) in space group Pnma."]}, "run_times": {"this_property": ["Our DFT code, r²SCAN single point with density of states (14 atoms, 300 k-points, 2,646-point k-mesh for the density of states): 46 s on 16 vCPUs (AMD EPYC)."]}}